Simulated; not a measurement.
{"formula": "ScAu4", "space_group": "I4/m", "property": "Bader charges", "method": {"name": "r²SCAN, with Bader's analysis of the density", "program": "our DFT code", "known_error": "In our tests on over 100 crystals, our DFT code's and VASP's mean charges of an element differed by 0.01 e in the median, and by about 0.3 e at most, in perchlorates, where our DFT code's match a calculation with all the electrons."}, "notes": ["A Bader charge is not an oxidation state: in a salt it's usually smaller, and in an alloy it also counts how the atoms share the space.", "Our own script averages the atoms' charges, and gives any maximum of the density on a bond between two like atoms of a non-metal or metalloid to those atoms.", "Electrons between the atoms, as in an electride, count as an atom's unless the density has a maximum there.", "The values leave out spin–orbit coupling."], "values": {"mean_charges_e": {"Sc": 1.72, "Au": -0.43}, "mean_basin_volumes_Å3": {"Sc": 10.1, "Au": 19.6}}, "structure": {"cell": {"a": 6.61, "c": 4.053}, "sites": [["Sc", "2a", 0, 0, 0], ["Au", "8h", 0.2031, 0.3977, 0]], "relaxed_in": "r²SCAN", "starting_structure": "a calculated one from the Materials Project"}, "ground_state": {"method": "r²SCAN", "program": "our DFT code", "energy_above_hull_meV_per_atom": 0, "magnetic_order": "none"}, "run_times": {"this_property": ["Our DFT code, r²SCAN single point with Bader charges (5 atoms, 1,215 k-points): 15 s on 4 vCPUs (AMD EPYC)."]}}